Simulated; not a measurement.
{"formula": "SiO2", "space_group": "C2/c", "property": "point defect", "of": {"defect": "interstitial O"}, "method": {"name": "r²SCAN supercell at one k-point, searched from several starting structures in PBEsol, corrected for its size, and set against HSE06's band edges", "program": "VASP 6.6.1, with our DFT code for the band edges and the permittivity, our DFT code for the search for higher spins, and pydefect 0.10.1 for the correction", "known_error": "This sort of defect wasn't checked systematically, but donors' levels deeper than 0.1 eV were 0.4 eV from measured ones on average, and anion vacancies' 0.6 eV; formation energies were 0.5 eV off for Schottky and Frenkel pairs, nearly all in halides, and a like calculation of neutral oxygen vacancies was 0.8 eV off."}, "notes": ["Charges from +2 to −2 were calculated, in a supercell of 72 atoms whose images lie 9.7 Å apart. There, at one mean-value k-point, away from Γ, VASP relaxed 19 defect structures with PBEsol, and then, with r²SCAN, the best at each charge that the defect held. A relaxation stops, often at its first step in the second functional, once it is predicted to gain under 4 meV more in the first or 8 meV in the second, and that gain is counted. One that runs out of steps may have up to 50 meV left. The size correction (after Kumagai and Oba) uses a static permittivity of 4.2 to 4.6 by axis.", "The remaining notes are on the crystal's structure and ground state.", "The gap in r²SCAN is typically 20 to 30% too narrow, by our tests."], "caution": "Some of these results are doubtful; see the notes after them.", "structure": {"cell": {"a": 13.786, "b": 4.867, "c": 8.708, "beta": 128.84}, "sites": [["Si", "4e", 0, 0.0317, 0.25], ["Si", "8f", 0.1666, 0.2518, 0.1533], ["O", "8f", 0.0638, 0.2249, 0.1853], ["O", "8f", 0.1059, 0.1607, 0.9315], ["O", "8f", 0.2121, 0.4331, 0.6867]], "relaxed_in": "r²SCAN", "starting_structure": "a measured one from the Crystallography Open Database"}, "values": {"host_band_gap_eV": 7.77, "stable_charges": [1, 0, -1, -2], "further_charges_may_be_stable": true, "transition_levels": [{"charges": "+1/0", "above_valence_band_eV": 1.02, "below_conduction_band_eV": 6.75}, {"charges": "0/-1", "above_valence_band_eV": 3.8, "below_conduction_band_eV": 3.98}, {"charges": "-1/-2", "above_valence_band_eV": 4.74, "below_conduction_band_eV": 3.04}], "formation_energy_with_fermi_level_at_valence_band_top_eV": {"+1": 2.44, "0": 3.46, "-1": 7.26, "-2": 11.99}, "formation_energy_with_fermi_level_in_mid_gap_eV": 3.37, "growth_for_these_energies": {"favours_the_defect": "most", "chemical_potentials_from_elements_at_0_K_eV": {"O": -1.1}, "in_equilibrium_with": ["O₂ gas at 1000 K and 1 bar"]}, "opposite_growth": {"chemical_potentials_from_elements_at_0_K_eV": {"O": -4.53}, "in_equilibrium_with": ["elemental Si"], "adds_to_formation_energy_eV": 3.43}, "unpaired_electrons": {"+1": 1, "0": 0, "-1": 1, "-2": 0}, "capture_of_a_carrier": {"charge_before": 0, "captures": "electron", "zero_phonon_line_eV": 3.98, "relaxation_energy_eV": null, "mean_phonon_energy_meV": null, "huang_rhys_factor": null, "classical_barrier_to_nonradiative_capture_eV": null, "emission_peak_if_radiative_eV": null, "emission_width_at_300_K_eV": null}}, "ground_state": {"method": "r²SCAN", "program": "our DFT code", "energy_above_hull_meV_per_atom": 0, "magnetic_order": "none"}, "notes_on_the_results": {"notes": ["Aligned by the mean electrostatic potential, HSE06's valence-band top lies 0.88 eV below r²SCAN's, and its conduction-band bottom 0.30 eV above r²SCAN's, whose gap is 6.60 eV with the supercell's settings. Unless it is said below, a deep level stays put while those edges move, so its depth changes by that edge's shift.", "At a charge of −2, it has 3 Si at 1.78 to 1.88 Å, and 2 O atoms have moved 0.5 to 0.7 Å away from it. At a charge of −1, with one unpaired electron and 93% of the atoms' spin on two O, it has 2 Si at 1.72 to 1.84 Å and 1 O at 1.98 Å, and one O atom has moved 1.0 Å away from it. At a charge of 0, it has 1 O at 1.51 Å and 1 Si at 1.66 Å, and one O atom has moved 0.8 Å away from it. At a charge of +1, with one unpaired electron and 85% of the atoms' spin on two O, it has 1 O at 1.35 Å, and one O atom has moved 0.7 Å away from it.", "At a charge of +2 it or the atoms near it can rearrange, but the best such structure that was found seems to miss being stable by 0.50 eV (which isn't settled) where it comes nearest: it has 1 O at 1.36 Å.", "From its element at 0 K, whatever else that would form, it costs 1.10 eV less.", "Where a closed shell's last filled and first empty orbitals lay close in energy and were at least partly localised, our DFT code relaxed it in r²SCAN both without spin and as a triplet. For the charge of +2, where they lay 0.12 eV apart, the triplet puts a hole into the valence band, and so isn't counted as a state of the defect; its total energy is 0.32 eV lower than the closed shell's. With the true, wider gap the defect might hold such a triplet, so the spin at +2 is unsure in r²SCAN. No state with opposed spins and no net moment was sought.", "For the charge of +2 the higher spin is passed over only for how its spread carriers are counted. With the true, wider gap the defect might hold them otherwise than in r²SCAN, and that spin might then be the lower. So the energy at a charge of +2 turns on that, and isn't settled.", "At a charge of 0 the defect can capture an electron from the conduction-band bottom, which frees 3.98 eV. The energy that the atoms then give to phonons is uncertain, since before they move the captured carrier may lie partly in a band, so it isn't given, and nor is what follows from it. Any error in HSE06's gap passes into these energies. The electron is taken from its band's edge, though by this method it first traps itself in this crystal, by perhaps 0.16 eV, which would lower the zero-phonon line by as much.", "This method gives each carrier all of its band edge's move from r²SCAN to HSE06, or none of it, though a carrier may really take a part. Carriers that several atoms near the defect share are given none, which may leave the calculated state too low at a charge of +2 and +1. So the energy at a charge of +2 turns on that, and isn't settled.", "These numbers aren't settled, and are only for information. With the Fermi level at the valence-band top, the formation energy came out at 2.94 eV at a charge of +2.", "O₂ is taken as no richer than at 1000 K and 1 bar, and all else is at 0 K. With the Fermi level less than 1.78 eV below the conduction-band bottom its energy is below zero, so it would form until it had pushed the Fermi level back.", "Each charge's spin was chosen at a k-point that splits degenerate levels, and in PBEsol unless another came close there or a triplet was run as above, so a higher one may be the true one. Only its likeliest places were calculated, so a lower one may have been missed. Only the nearest neighbours are listed, so longer bonds may be left out. HSE06 often makes so wide a gap too narrow, by a few tenths of an eV or, in the widest, by over 2 eV, so levels may lie further from one edge or both than is given, and one just inside the true gap may be missed. The edges' error also passes into the formation energies of charged states, and of those with a shallow or localised carrier.", "Another form of this crystal is 2 meV per atom lower, so this one may be unstable to a distortion that this supercell can't hold."]}, "run_times": {"this_property": ["Our DFT code, r²SCAN single point (18 atoms, 45 k-points): 8 s on 4 vCPUs (AMD EPYC).", "Our DFT code, HSE06 single point with band energies (18 atoms, 30 k-points, bands at 1 k-point): 49 s on 16 vCPUs (AMD EPYC).", "Our DFT code, r²SCAN single point with band energies (18 atoms, 108 k-points, bands at 4 k-points): 11 s on 4 vCPUs (AMD EPYC).", "Our DFT code, r²SCAN DFPT Γ-point phonons, permittivity and Born charges with their ground state (18 atoms, 45 k-points, further k-points of its own for the field's response): 22 s on 16 vCPUs (AMD EPYC).", "pydefect, finite-size charge corrections, 20 runs: 2 to 4 s each on 4 vCPUs, summing to 53 s.", "Our DFT code, r²SCAN relaxation of a supercell's atoms, to compare its spins, 2 runs (73 atoms, 1 k-point): 58 s (3 steps) and 4.5 min (spin-polarised, 6 steps) on 4 vCPUs (Intel Xeon).", "Its runs, timed or not, include those on the perfect crystal, and any on an element, but not those behind its hull of competing phases."]}}